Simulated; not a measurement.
{"reaction": "GaMe2(acac) → GaMe(acac) + Me", "what": "Loss of Me from (acetylacetonato)dimethylgallium as a radical, in the gas", "ligands": {"Me": "methyl", "acac": "acetylacetonato"}, "about": "Each species is calculated as one uncharged molecule in vacuum, in its lowest form found, whatever its form in a real solid, liquid or vapour. Molecules are chosen to fill series, and some have never been made.", "series": ["Loss of Me from MMe2(acac) as a radical, in the gas", "Loss of Me from GaMe2Z as a radical, in the gas"], "method": {"program": "The DFT code, in Gaussian basis sets, with all electrons and scalar relativity (X2C).", "structures": "Shapes, conformers and spins were searched with the learned potential OrbMol-v2. The lowest few of each spin were then relaxed in PBE0-D3(BJ), which also gave the harmonic vibrations. That used x2c-TZVPPall on C and H, and the energies' basis on other atoms.", "energies": "Single points on those structures, each with a search for lower electronic states, in x2c-TZVPPall (quadruple zeta from K on) with added diffuse functions, and with no counterpoise correction. Open shells are unrestricted, and so is a singlet where that lowers it. Each species has the spin that is lowest in ωB97M-V, which is the main method. ωB97M(2) is a double hybrid.", "CCSD(T)": "On restricted Hartree–Fock orbitals, in x2c-TZVPPall, plus MP2's change on going to x2c-QZVPPall with added diffuse functions. Hf to Hg instead have cc-pwCVTZ-PP and cc-pwCVQZ-PP, with core potentials. The valence is correlated, with any shells just under it, and the rest is frozen. It isn't extrapolated to a complete basis.", "thermal_terms": "An ideal gas at 1 bar, of rigid rotors with PBE0-D3(BJ)'s unscaled harmonic vibrations. The entropy of modes under about 100 cm⁻¹ is damped by Grimme's formula. Only one conformer counts, so entropies and free energies of floppy molecules are rough. All the methods share these terms, and the spin–orbit shift.", "charges_and_bond_orders": "Intrinsic charges and spin populations come from the DFT code's own form of intrinsic atomic orbitals, and bond orders are Wiberg–Mayer indices in similar orbitals.", "spin_orbit_coupling": "Only degenerate radicals' first-order lowering is counted, from their PBE0 orbitals, or for a free atom from the DFT code's built-in PBE atom."}, "check_against_measurements": "This reaction counts as unchecked, as the check had too few cases like it. On 36 measured main-group bond enthalpies (nearly all to H, halogens or alkyls, and none of them to Ga or In), ωB97M-V is off by a mean of 10 kJ/mol (3.1%), and passes the marks that were set beforehand.", "check_of_the_search": "Of 139 random reactions that were searched again, with 2.5 times the effort and other random starts, 0 of 263 species and 2 of 32 saddles came out over 4 kJ/mol lower. The largest fall in a barrier was 41 kJ/mol (13%). The reaction enthalpies moved by a mean of 0.1 kJ/mol (0.04%). That leaves out 1 whose repeat hadn't ended.", "products_less_reactants": {"enthalpy_at_298_K_kJ_per_mol": {"ωB97M-V": 331.8, "PBE0-D3(BJ)": 321.1, "r²SCAN-D4": 305.0, "ωB97M(2)": 334.8, "CCSD(T)": 334.1}, "agreement": "The 5 values agree on its sign. They span 30 kJ/mol, or 9% of ωB97M-V's.", "its_parts_kJ_per_mol": {"ωB97M-V electronic energy": 345.7, "spin–orbit shift": 0.0, "PBE0-D3(BJ) zero-point energy": -18.1, "heating to 298 K": 4.2}, "PBE0-D3(BJ)_entropy_at_298_K_J_per_mol_K": 163, "ωB97M-V_Gibbs_energy_at_1_bar_kJ_per_mol": {"298 K": 283, "500 K": 249, "700 K": 215}, "D3(BJ)_dispersion's_part_of_PBE0's_value_kJ_per_mol": 7.8}, "the_broken_bond_in_PBE0-D3(BJ)": {"ligand": "Me", "distances_Å": {"Ga–C": 1.952}, "bond_order": 0.86, "relaxed_force_constant_N_per_m": 239, "ligand's_intrinsic_charge_e": -0.32, "ligand's_Bader_charge_e": -0.43, "electronic_energy_to_part_the_unrelaxed_fragments_kJ_per_mol": 371, "their_relaxation_afterwards_kJ_per_mol": {"the rest": -2, "the ligand": -35}}, "ceilings_on_the_rate": {"method": "A rough ceiling, as no path was searched: the equilibrium constant, times the rate at which the two products would rejoin if every collision of hard spheres 5 Å across did so, and at most kT/h. A barrier to rejoining, a change of spin or the need to line up makes the real rate lower, perhaps by powers of ten. It's the forward rate alone, in the high-pressure limit, so a small molecule at a reactor's pressure can be far slower, and a surface far faster. The rates aren't checked against measurements, and an error of 10 kJ/mol changes one 8-fold at 300 °C. The methods share their entropies, whose error can be tenfold too, and isn't in the spread.", "200 °C": {"log10_of_the_rate_per_s": {"ωB97M-V": -18.0, "PBE0-D3(BJ)": -16.8, "r²SCAN-D4": -15.0, "ωB97M(2)": -18.3, "CCSD(T)": -18.2}, "spread_across_methods_in_powers_of_ten": 3.3, "in_ωB97M-V": {"set_by": "the products' parting", "ΔH_kJ_per_mol": 332, "log10_of_the_prefactor_of_exp(−ΔH/RT)_per_s": 18.6}}, "300 °C": {"log10_of_the_rate_per_s": {"ωB97M-V": -11.6, "PBE0-D3(BJ)": -10.6, "r²SCAN-D4": -9.2, "ωB97M(2)": -11.9, "CCSD(T)": -11.8}, "spread_across_methods_in_powers_of_ten": 2.7, "in_ωB97M-V": {"set_by": "the products' parting", "ΔH_kJ_per_mol": 331, "log10_of_the_prefactor_of_exp(−ΔH/RT)_per_s": 18.6}}, "400 °C": {"log10_of_the_rate_per_s": {"ωB97M-V": -7.1, "PBE0-D3(BJ)": -6.3, "r²SCAN-D4": -5.0, "ωB97M(2)": -7.3, "CCSD(T)": -7.3}, "spread_across_methods_in_powers_of_ten": 2.3, "in_ωB97M-V": {"set_by": "the products' parting", "ΔH_kJ_per_mol": 330, "log10_of_the_prefactor_of_exp(−ΔH/RT)_per_s": 18.5}}}, "species": [{"species": "GaMe2(acac)", "name": "(acetylacetonato)dimethylgallium", "formula": "C7H13GaO2", "spin": "singlet", "starts_relaxed": {"by the learned potential": 24, "by DFT, until clearly higher": 1}, "in_PBE0-D3(BJ)": {"bonds_to_the_centre": [{"ligand": "Me", "count": 2, "distances_Å": {"Ga–C": 1.951}, "bond_order": 0.86, "relaxed_force_constant_N_per_m": 240, "ligand's_intrinsic_charge_e": -0.32}, {"ligand": "acac", "count": 1, "binds": "by 2 of its 2 possible donor atoms", "distances_Å": {"Ga–O": [1.956, 1.956]}, "sum_of_those_bonds'_orders": 0.96, "ligand's_intrinsic_charge_e": -0.38}], "angles_degrees": {"C–Ga–C": [130], "C–Ga–O": [107], "O–Ga–O": [93]}, "centre's_charge_e": {"intrinsic": 1.02, "Bader": 1.56}, "dipole_moment_D": 2.93, "highest_filled_level_eV": -6.69, "orbital_gap_eV": 5.17, "zero_point_energy_kJ_per_mol": 485.1, "entropy_at_298_K_J_per_mol_K": 485, "strongest_harmonic_infrared_bands_[cm⁻¹,km/mol]": [[769, 74], [1446, 230], [1505, 143], [1580, 484], [1660, 606]], "atoms_Å": "Ga 0.000 0.000 0.000; C 1.127 -1.591 -0.078; H 2.184 -1.320 -0.052; H 0.948 -2.151 -0.997; H 0.923 -2.248 0.769; C -0.111 1.533 -1.203; H -0.869 2.238 -0.856; H -0.377 1.218 -2.214; H 0.844 2.058 -1.256; C -0.408 1.375 3.984; C -0.771 0.738 2.680; O 0.153 0.718 1.813; C -2.057 0.219 2.506; C -2.514 -0.421 1.351; C -3.914 -0.950 1.309; O -1.835 -0.609 0.297; H 0.431 0.831 4.423; H -0.065 2.395 3.800; H -1.237 1.390 4.688; H -2.747 0.308 3.332; H -4.460 -0.758 2.230; H -3.882 -2.025 1.120; H -4.441 -0.494 0.469"}}, {"species": "GaMe(acac)", "name": "(acetylacetonato)(methyl)gallium", "formula": "C6H10GaO2", "spin": "doublet", "⟨S²⟩_in_ωB97M-V": 0.753, "starts_relaxed": {"by the learned potential": 24, "by DFT, until clearly higher": 1}, "in_PBE0-D3(BJ)": {"bonds_to_the_centre": [{"ligand": "Me", "count": 1, "distances_Å": {"Ga–C": 1.985}, "bond_order": 0.91, "relaxed_force_constant_N_per_m": 193, "ligand's_intrinsic_charge_e": -0.28}, {"ligand": "acac", "count": 1, "binds": "by 2 of its 2 possible donor atoms", "distances_Å": {"Ga–O": [1.966, 1.967]}, "sum_of_those_bonds'_orders": 1.01, "ligand's_intrinsic_charge_e": -0.37}], "angles_degrees": {"C–Ga–O": [107], "O–Ga–O": [92]}, "centre's_charge_e": {"intrinsic": 0.65, "Bader": 1.07}, "centre's_intrinsic_spin_population": 0.76, "dipole_moment_D": 3.24, "highest_filled_level_eV": -4.77, "orbital_gap_eV": 3.11, "zero_point_energy_kJ_per_mol": 388.9, "entropy_at_298_K_J_per_mol_K": 454, "strongest_harmonic_infrared_bands_[cm⁻¹,km/mol]": [[1386, 52], [1433, 260], [1474, 78], [1578, 444], [1650, 627]], "atoms_Å": "Ga 0.000 0.000 0.000; C 1.701 0.752 0.692; H 1.933 1.653 0.121; H 2.507 0.028 0.576; H 1.597 1.005 1.747; C -2.953 2.923 -0.858; C -1.895 1.893 -1.101; O -1.291 1.482 -0.062; C -1.635 1.468 -2.406; C -0.632 0.566 -2.769; C -0.410 0.254 -4.215; O 0.146 -0.029 -1.961; H -3.706 2.506 -0.187; H -3.429 3.257 -1.778; H -2.507 3.777 -0.346; H -2.227 1.901 -3.199; H -0.529 -0.820 -4.369; H -1.092 0.794 -4.868; H 0.620 0.502 -4.478"}}, {"species": "Me", "name": "methyl radical", "formula": "CH3", "smiles": "[CH3]", "spin": "doublet", "⟨S²⟩_in_ωB97M-V": 0.753}], "run_times": ["search over shapes, conformers and spins, with the learned potential OrbMol-v2, 3 runs (4 to 23 atoms): 14 to 94 s each on 4 vCPUs (AMD EPYC).", "PBE0-D3(BJ) relaxations and vibrations, in the DFT code, 2 runs (19 to 23 atoms): 252 to 292 s each on 8 vCPUs (AMD EPYC).", "single points in four functionals, with PBE0's charges and bond orders, in the DFT code, 2 runs (19 to 23 atoms): 128 to 191 s each on 8 vCPUs (AMD EPYC).", "PBE0-D3(BJ) relaxations and vibrations, in the DFT code (4 atoms): 14 s on 4 vCPUs (Intel Xeon).", "single points in four functionals, with PBE0's charges and bond orders, in the DFT code (4 atoms): 15 s on 4 vCPUs (AMD EPYC).", "CCSD(T) in a triple-zeta basis, and MP2 in a quadruple-zeta one, in the DFT code, 2 runs (19 to 23 atoms): 28 to 52 s each on one H200.", "CCSD(T) in a triple-zeta basis, and MP2 in a quadruple-zeta one, in the DFT code (4 atoms): 4 s on 4 vCPUs (AMD EPYC).", "PBE0-D3(BJ) single points of the two unrelaxed fragments, in the DFT code (19 atoms): 10 s on 8 vCPUs (AMD EPYC)."]}